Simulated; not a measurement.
{"formula": "CsCoC4O4", "space_group": "I-4", "property": "relaxed structure and formation energy", "method": {"name": "r²SCAN", "program": "dft", "known_error": "On oxides and halides in our tests, it missed measured formation enthalpies by 0.07 eV per atom and volumes by 1% on average. Its competing phases and elements may have used any of our builds. Put on one zero, their energies agreed within 0.13 meV per atom in nine of ten, but about one magnetic run in fifty ended in another state."}, "notes": ["A learned potential took the relaxation's first steps, and DFT finished it. No distortion of lower symmetry was looked for, except any that an order of spins or orbitals brings, so the crystal may be unstable against one.", "The hull is built from a list of measured and predicted phases of these elements, in the same method. Most of those were relaxed by a learned potential and then loosely by DFT, which in a few left the potential's cell as it was.", "In our tests the cohesive energies of 22 transition metals missed by 0.4 eV per atom on average, and a compound carries its elements' errors in proportion.", "Our list of phases has no other structure of this formula, so none was compared.", "The gap in r²SCAN is typically 20 to 30% too narrow, by our tests."], "structure": {"cell": {"a": 8.337, "c": 5.336}, "sites": [["Cs", "2a", 0, 0, 0], ["Co", "2c", 0, 0.5, 0.25], ["C", "8g", 0.0634, 0.3455, 0.445], ["O", "8g", 0.1054, 0.2431, 0.5771]], "relaxed_in": "r²SCAN", "before_relaxation": {"source": "a calculated one from the Materials Project", "space_group": "I-4", "cell": {"a": 8.639, "c": 5.474}, "sites": [["Cs", "2a", 0, 0, 0], ["Co", "2c", 0, 0.5, 0.25], ["C", "8g", 0.0512, 0.3478, 0.4419], ["O", "8g", 0.0847, 0.2463, 0.5752]]}}, "values": {"formation_energy_eV_per_atom": -0.906, "energy_above_hull_meV_per_atom": 239, "cohesive_energy_eV_per_atom": 5.63, "band_gap_eV": 4.14, "gap_is_direct": false, "least_direct_gap_eV": 4.29, "density_g_per_cm3": 2.72, "volume_Å3_per_atom": 18.55, "magnetic_order": "none", "dimensions_of_bonding": 3, "is_polar": false, "nearest_neighbours_Å": {"C–O": 1.16, "Co–C": 1.74, "Cs–O": 3.16}, "neighbours": {"Cs": "12 O (4 at 3.16, 4 at 3.79 and 4 at 3.95 Å) and 8 C (4 at 3.77 and 4 at 3.87 Å) [4 more C at 4.17 Å]", "Co": "4 C at 1.74 Å [CoC₄ tetrahedron]", "C": "1 O at 1.16 Å, 1 Co at 1.74 Å (O–C–Co 179°) and 2 Cs at 3.77 and 3.87 Å", "O": "1 C at 1.16 Å and 3 Cs (1 at 3.16, 1 at 3.79 and 1 at 3.95 Å)"}, "lowest_mixture_of_other_formulas": [{"formula": "Cs2C2O5", "space_group": "P2_1", "share_of_atoms": 0.45, "formation_energy_eV_per_atom": -1.755, "structure_is_from": "our own calculations"}, {"formula": "C", "share_of_atoms": 0.29}, {"formula": "Co3O4", "space_group": "Fd-3m", "share_of_atoms": 0.21, "formation_energy_eV_per_atom": -1.364, "structure_is_from": "the Materials Project"}, {"formula": "CoCO3", "space_group": "R-3c", "share_of_atoms": 0.05, "formation_energy_eV_per_atom": -1.383, "structure_is_from": "the Materials Project"}], "energy_above_that_mixture_meV_per_atom": 239}, "notes_on_the_results": {"notes": ["The formation energy is relative to bcc Cs, ferromagnetic fcc Co (lower in r²SCAN than its usual form), graphite and O₂ molecules.", "No moments survive from a start with parallel spins.", "The band gap is indirect, from the zone-boundary point k = (0.5, 0.5, 0.5) to Γ. The least direct gap lies at Γ. Here k is in the reciprocal axes of the conventional cell."]}, "run_times": {"relaxation_and_ground_state": ["r²SCAN single point, 3 runs (10 atoms): from 10 s (45 k-points, spin-polarised) to 13 s (256 k-points) on 4 vCPUs (AMD EPYC), summing to 36 s.", "r²SCAN relaxation (10 atoms, 45 k-points, 8 steps): 11 s on 4 vCPUs (AMD EPYC).", "r²SCAN single point with band energies, 3 runs (10 atoms, 45 k-points): from 7 s (bands at 15 k-points) to 9 s (bands at 16 k-points) on 4 vCPUs (AMD EPYC), summing to 25 s.", "Together these used 4.8 vCPU-minutes."]}}